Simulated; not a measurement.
{"formula": "Bi6SeO12", "space_group": "R-3", "property": "quasiparticle band gap", "method": {"name": "G₀W₀ from r²SCAN, without phonons or spin–orbit coupling, but for the values that name the coupling", "program": "dft", "known_error": "In our tests on nine simple compounds of Tl, Pb or Bi, G₀W₀ from r²SCAN was 0.3 eV too wide on average with spin–orbit coupling."}, "notes": ["For the gap with spin–orbit coupling, each band edge is moved as the coupling moves it in r²SCAN.", "Excitons absorb light below this gap: by some tens of meV in a covalent semiconductor, by up to several tenths of an eV in an oxide, and by 1 to 4 eV where molecular ions or separate groups, such as NO₂⁻ or VO₄³⁻, hold them.", "The DFT code gives the quasiparticle levels, and our own scripts extrapolate them in plane waves and k-points and interpolate them onto a denser mesh of k-points.", "Coordinates of k are in the reciprocal axes of the conventional cell."], "values": {"band_gap_eV": 3.3, "gap_type": "indirect", "valence_top_at": "near k = (0.06, 0.06, 0.89)", "conduction_bottom_at": "zone-boundary point k = (0, 1, 0.5)", "least_direct_gap_eV": 3.5, "least_direct_gap_at": "zone-boundary point k = (0, 1, 0.5)", "numerical_error_eV": 0.07, "quasiparticle_weight_at_valence_top": 0.76, "quasiparticle_weight_at_conduction_bottom": 0.79, "gap_between_the_same_states_in_r²SCAN_eV": 2.29, "gap_between_the_same_states_with_bare_exchange_eV": 9.4, "band_gap_with_spin_orbit_eV": 3.17, "valence_top_with_spin_orbit_at": "near k = (0, 0, 0.88)", "least_direct_gap_with_spin_orbit_eV": 3.37}, "structure": {"cell": {"a": 10.412, "c": 9.186}, "sites": [["Bi", "18f", 0.0471, 0.2372, 0.6597], ["Se", "3a", 0, 0, 0], ["O", "18f", 0.0363, 0.161, 0.8894], ["O", "18f", 0.0399, 0.203, 0.3922]], "relaxed_in": "r²SCAN", "starting_structure": "a calculated one from the Alexandria database"}, "ground_state": {"method": "r²SCAN", "program": "dft", "energy_above_hull_meV_per_atom": 103, "band_gap_eV": 2.29, "band_gap_with_spin_orbit_eV": 2.16, "magnetic_order": "none"}, "notes_on_the_results": {"notes": ["On 27 k-points, with the screening and the empty bands cut off at 100 eV, G₀W₀'s gap is an unconverged 3.14 eV. Extrapolating the mesh, from 8 and 27 points, changes that by 0.00 eV. Extrapolating the basis, by runs with harder PAW files and cutoffs of up to 260 eV on a coarser mesh, and by a remainder that is fitted to higher cutoffs in small cells, changes it by +0.16 eV. An edge lies between the mesh's points, where the correction is interpolated. The numerical error is about ±0.07 eV, mostly from the basis."]}, "run_times": {"this_property": ["G₀W₀@r²SCAN quasiparticle energies with their ground state, 4 runs (19 atoms): from 11 s (2 k-points, 742 bands, 100 eV screening cutoff) to 36 s (2 k-points, 1,497 bands, 165 eV screening cutoff) on 4 vCPUs (AMD EPYC), summing to 87 s.", "G₀W₀@r²SCAN quasiparticle energies with their ground state, 2 runs (19 atoms): 16 s (3×3×3 k-mesh, 742 bands, 100 eV screening cutoff) and 28 s (2 k-points, 2,850 bands, 260 eV screening cutoff) on 16 vCPUs (AMD EPYC).", "r²SCAN single point with band energies, 2 runs (19 atoms, 54 k-points): 7 s (bands at 5 k-points) and 11 s (bands at 1 k-point) on 4 vCPUs (Intel Xeon 6975P-C).", "r²SCAN+SOC single point with band energies (19 atoms, 54 k-points, with a search for the band edges over many further k-points): 12 s on 16 vCPUs (AMD EPYC).", "Together these used 22 vCPU-minutes."]}}